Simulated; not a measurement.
{"kind": "a ferroelectric domain wall's energy and its barrier to moving", "material": "ZrO₂", "phase": "the polar orthorhombic phase (Pca2₁), with its long axis a, its polar and spacer layers of oxygen stacked along b, and its polar axis c. Its non-polar parent is taken as the cubic fluorite", "condition": "a bulk crystal strained across its polar axis, by +3% along a and 0% along b, with c relaxed, as in a film", "wall": "180° wall on (010), with the tetragonal pattern reversed and the polar layers in register, which is locally Pbca", "domains": "B is A under the operation (a,b,−c) about a cation's site of the cubic fluorite. The tetragonal pattern is the oxygen columns' alternating shift along a.", "route": "As the wall moves, the threefold oxygens pass through the cations' plane, into the next tetrahedron along c. A layer that is half switched shears towards the monoclinic phase, and isn't counted as a form of this wall.", "method": "Plane-wave PAW DFT at 0 K, with no applied field and no zero-point energy, in our DFT code, whose builds are named with the runs below. The main method is r²SCAN+rVV10, on whose forces the structures were relaxed. The periodic cell has 132 sites and two walls, and is 56 Å long. Its first two vectors are the single domain's, and its third was free, under that domain's own stress, so that the energies are enthalpies. The two domains were joined at a plane and relaxed, from 1 start. The learned potential PET-MAD then relaxed 15 shaken or shifted copies of one wall, and found no other low form that passed our tests, which bar a sheared one. The step is a climbing elastic band of 9 images, on which one wall moves by 5.06 Å to its next like place, everywhere at once. PET-MAD relaxed 4 starting paths, and DFT 2 of them, with steps that the potential proposed. The barrier counts from the wall's own form, and a band can pass a monoclinic layer that lies lower than its images show. For those starts and steps, a rough term for long-range electric fields was added to the potential. All that was done again in r²SCAN and PBEsol, each from its own relaxed crystal. The values in LDA and HSE06 are single points on the main method's structures, stretched to each one's own lattice, which tend to agree better than separate relaxations would. Our DFT code's energies are on a 4×4×1 k-mesh through Γ, where the relaxations had it shifted, at a cutoff of 540 eV (510 in HSE06). Its search for lower electronic states was on for each of those points, which were closed shells, without spin. A real wall moves far more easily, by small nuclei and with the help of heat.", "numerical_checks": "In a few early wurtzites and PbTiO₃, VASP's wall energies and barriers on the same structures lay within 3% of these. In 19 walls a search three times as wide changed no energy by over 0.1%, and lowered no barrier by over 3.4 mJ/m² (7%). In short cells of 17 wurtzites and PbTiO₃ the RPA's wall energies lay 3 to 14% over r²SCAN's, and its barriers within 9%. In AgI, CuI and CuBr its energies were 25 to 290% higher, and its barriers up to 41%. In nine fluorites its energies lay within 3%, but for the Pbca wall's, which were about 10 mJ/m² (35 to 71%) lower, and its barriers were up to 54% higher. In longer cells GaN's values moved by under 1%, and the energy and barrier of PbTiO₃'s 90° wall by 1.5 and 11%.", "series": ["The 180° wall on (010), with the tetragonal pattern reversed and the polar layers in register, which is locally Pbca, moving so that the threefold oxygens pass through the cations' plane, into the next tetrahedron along c, in bulk ZrO₂ that is strained across its polar axis, changing the strain along a"], "lab_check": "No measured wall energy, barrier or binding energy was found for HfO₂ or ZrO₂, so these values are unchecked. Of the first twelve 180° walls calculated in Hf₀.₅Zr₀.₅O₂, the main method's lowest is the one that is locally Pbca, which is the one that has been imaged (PMC8814215). That is a weak test, since earlier calculations agree. A preprint's line scans find more La at two of HfO₂'s walls than in the domains (arXiv:2603.15041), and our mark, set beforehand, was that La paired with a vacancy binds by over 0.05 eV at more than half of the walls. It does so at four of the six that were calculated, one of them by only 0.07 eV, and the other two give no binding, since the vacancy hops. That too is weak, as it tests only a sign, and our rule for telling a hop was settled after those runs.", "wall_energy_mJ_per_m2": {"r²SCAN+rVV10": 18.7, "r²SCAN": 41.8, "PBEsol": 18.1, "LDA": -7.0, "HSE06": 54.1}, "barrier_to_one_step_mJ_per_m2": {"r²SCAN+rVV10": 185.7, "r²SCAN": 200.0, "PBEsol": 184.0, "LDA": 183.4, "HSE06": 231.8}, "agreement": "The methods disagree on the sign of the wall's energy, and span 113% of the largest value. The methods agree on the sign of the barrier, and span 21% of the largest value.", "frame": "The wall lies in the xy plane, with the domain A above it and B below, and a step moves it upwards, so that B grows. From the non-polar parent, A's cations are shifted against its anions towards +x, and B's towards −x, and at a 90° wall both towards +z as well. A row is a line of atoms along x.", "in_r²SCAN+rVV10": {"single_domain": {"lattice_Å": {"a": 5.43, "b": 5.06, "c": 5.046}, "tensile_stress_GPa": {"a": 8.9, "b": 2.7, "c": 0.0}, "change_of_polarisation_as_the_wall_passes_by_Berry_phases_µC_per_cm2": 140.1}, "expansion_across_the_wall_pm": -6, "offset_of_A's_cation_lattice_from_B's_along_x_and_y_pm": [-11, 0], "rows_across_the_wall": {"columns": "element, height above the wall (Å), shift along x (Å) from the middle of its four cations in the cubic parent", "rows": ["O -7.6 0.550", "O -7.6 0.553", "O -5.1 -0.011", "O -5.1 -0.009", "O -2.5 0.600", "O -2.5 0.616", "O 0.0 0.014", "O 0.0 -0.015", "O 2.5 -0.616", "O 2.5 -0.601", "O 5.1 0.009", "O 5.1 0.012", "O 7.6 -0.553", "O 7.6 -0.550"]}, "bonds_and_charges": {"about": "An ion's neighbours are the counter-ions within 1.27 times the mean of its three shortest bonds.", "in_a_domain": {"O": {"least_and_most_Bader_charge": [-1.35, -1.34]}, "Zr": {"ions_by_number_of_neighbours": {"7": 4}, "shortest_mean_longest_bond_Å": [2.036, 2.177, 2.336], "least_and_most_Bader_charge": [2.69, 2.69]}}, "within_2.9_Å_of_the_wall": {"O": {"least_and_most_Bader_charge": [-1.35, -1.34]}, "Zr": {"ions_by_number_of_neighbours": {"7": 4}, "shortest_mean_longest_bond_Å": [2.038, 2.173, 2.238], "least_and_most_Bader_charge": [2.69, 2.69]}}, "the_same_at_the_top_of_the_step": {"Zr": {"ions_by_number_of_neighbours": {"6": 2, "7": 4}, "shortest_mean_longest_bond_Å": [2.018, 2.164, 2.271], "least_and_most_Bader_charge": [2.68, 2.69]}, "O": {"least_and_most_Bader_charge": [-1.35, -1.33]}}}, "step": {"wall's_area_in_the_cell_Å2": 27.4, "images'_energies_meV": [0, 10, 68, 229, 317, 55, 316, 177, 40, 10, 0], "share_of_the_step's_dipole_by_formal_charges": [0.0, 0.02, 0.07, 0.17, 0.28, 0.5, 0.72, 0.86, 0.96, 0.98, 1.0], "furthest_move": "O, by 1.21 Å", "order": "The cell's 2 moving rows go partly out of step.", "field_that_would_tilt_every_image_below_the_start_to_first_order_MV_per_cm": 11.0}}, "in_r²SCAN": {"lattice_Å": {"a": 5.445, "b": 5.072, "c": 5.066}, "tensile_stress_GPa": {"a": 8.0, "b": 2.3, "c": 0.0}, "change_of_polarisation_as_the_wall_passes_by_Berry_phases_µC_per_cm2": 146.0}, "in_PBEsol": {"lattice_Å": {"a": 5.414, "b": 5.05, "c": 5.031}, "tensile_stress_GPa": {"a": 8.6, "b": 2.6, "c": 0.0}, "change_of_polarisation_as_the_wall_passes_by_Berry_phases_µC_per_cm2": 139.1}, "band_edges": {"about": "On the k-mesh, with the potentials lined up in the middles of the domains.", "r²SCAN+rVV10": {"gap_of_a_single_domain_eV": 4.37, "gap_of_the_cell_with_walls_eV": 4.278, "shifts_of_its_valence_and_conduction_edges_eV": [0.0, -0.1]}, "HSE06": {"gap_of_a_single_domain_eV": 5.485, "gap_of_the_cell_with_walls_eV": 5.389, "shifts_of_its_valence_and_conduction_edges_eV": [0.0, -0.1]}}, "structure_in_r²SCAN+rVV10": {"about": "The atoms within 5.5 Å of the plane where the domains were joined, in Å.", "cell": [[5.046, 0.0, 0.0], [0.0, 5.43, 0.0], [0.0, 0.0, 55.555]], "atoms": ["O 1.308 1.491 -4.857", "O 3.831 1.223 -4.856", "O 1.310 4.209 -5.222", "O 3.833 3.935 -5.222", "Zr 0.060 2.895 -3.860", "Zr 2.583 -0.181 -3.860", "O -0.623 2.014 -2.141", "O 1.900 0.701 -2.141", "O -0.607 4.730 -2.886", "O 1.916 3.414 -2.886", "Zr 0.018 0.188 -1.160", "Zr 2.541 2.526 -1.160", "O 1.280 1.423 0.215", "O 3.803 1.292 0.215", "O 1.251 4.007 -0.217", "O 3.774 4.137 -0.217", "Zr -0.009 2.903 1.158", "Zr 2.513 -0.188 1.158", "O 0.615 2.015 2.884", "O 3.138 0.699 2.884", "O 0.630 4.729 2.139", "O 3.153 3.415 2.139", "Zr -0.052 0.180 3.858", "Zr 2.471 2.534 3.858", "O 1.222 1.221 5.220", "O 3.745 1.494 5.219", "O 1.224 3.938 4.853", "O 3.747 4.205 4.854"]}, "run_times": ["r²SCAN+rVV10 relaxation of the unit cell in our DFT code, with starts or steps proposed by the learned potential PET-MAD, and its Berry phases, 2 runs (12 atoms): 42 to 87 s each on 8 vCPUs (AMD EPYC).", "r²SCAN+rVV10 relaxations and elastic bands of a clean wall in our DFT code, with starts or steps proposed by the learned potential PET-MAD and a rough term for long-range fields (132 atoms): 6,778 s on 16 vCPUs (Intel Xeon).", "r²SCAN+rVV10 single points in our DFT code, with a search for lower electronic states (132 atoms): 559 s on 16 vCPUs (AMD EPYC).", "LDA relaxation of the unit cell in our DFT code, with starts or steps proposed by the learned potential PET-MAD, and its Berry phases, 2 runs (12 atoms): 42 to 75 s each on 8 vCPUs (AMD EPYC, Intel Xeon).", "LDA single points in our DFT code, with a search for lower electronic states (132 atoms): 146 s on 16 vCPUs (AMD EPYC).", "HSE06 relaxation of the unit cell in our DFT code, with starts or steps proposed by the learned potential PET-MAD, 2 runs (12 atoms): 51 to 175 s each on 8 vCPUs (AMD EPYC, Intel Xeon).", "HSE06 single points in our DFT code, with a search for lower electronic states (132 atoms): 4,363 s on 32 vCPUs (Intel Xeon).", "r²SCAN relaxation of the unit cell in our DFT code, with starts or steps proposed by the learned potential PET-MAD, and its Berry phases, 2 runs (12 atoms): 49 to 123 s each on 8 vCPUs (AMD EPYC, Intel Xeon).", "r²SCAN relaxations and elastic bands of a clean wall in our DFT code, with starts or steps proposed by the learned potential PET-MAD and a rough term for long-range fields (132 atoms): 7,833 s on 16 vCPUs (Intel Xeon).", "r²SCAN single points in our DFT code, with a search for lower electronic states (132 atoms): 917 s on 16 vCPUs (AMD EPYC).", "PBEsol relaxation of the unit cell in our DFT code, with starts or steps proposed by the learned potential PET-MAD, and its Berry phases, 2 runs (12 atoms): 51 to 99 s each on 8 vCPUs (AMD EPYC, AMD EPYC 9755).", "PBEsol relaxations and elastic bands of a clean wall in our DFT code, with starts or steps proposed by the learned potential PET-MAD and a rough term for long-range fields (132 atoms): 4,485 s on 16 vCPUs (AMD EPYC).", "PBEsol single points in our DFT code, with a search for lower electronic states (132 atoms): 145 s on 16 vCPUs (AMD EPYC)."]}